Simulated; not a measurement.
{"formula": "C5H5NICl", "space_group": "P-1", "property": "spin–orbit splittings at the band edges", "method": {"name": "r²SCAN with spin–orbit coupling", "program": "dft", "known_error": "In our tests on 11 semiconductors with no atom heavier than tellurium, r²SCAN's split-off energies were typically 5% under the measured ones (in Carrier and Wei, arXiv:cond-mat/0403409), while its gaps are usually too narrow, and its spin splittings have had only one test against measurement (Sakano et al., arXiv:1205.3005)."}, "notes": ["The bands, and so the gap, were made self-consistent with spin–orbit coupling, with no atom moved.", "The crystal has an inversion, which with time reversal keeps every level twofold, so no band's spins are split.", "Coordinates of k are in the reciprocal axes of the conventional cell.", "The remaining notes are on the crystal's structure and ground state.", "In a crystal of molecules, the gap in r²SCAN+rVV10 was typically 35 to 45% narrower than by G₀W₀ in our tests.", "With spin–orbit coupling a gap in r²SCAN+rVV10 is usually too narrow, so it needn't be nearer the real one than the gap without."], "structure": {"cell": {"a": 5.036, "b": 8.368, "c": 8.947, "alpha": 78.2, "beta": 75.96, "gamma": 89.8}, "sites": [["C", "2i", 0.0272, 0.1249, 0.226], ["C", "2i", 0.032, 0.4331, 0.2919], ["C", "2i", 0.1143, 0.596, 0.8121], ["C", "2i", 0.1115, 0.7506, 0.8474], ["C", "2i", 0.1673, 0.1613, 0.33], ["H", "2i", -0.0275, 0.9971, 0.7971], ["H", "2i", 0.0456, 0.551, 0.3225], ["H", "2i", 0.2287, 0.4989, 0.8628], ["H", "2i", 0.2831, 0.0725, 0.3911], ["H", "2i", 0.2774, 0.3319, 0.4386], ["N", "2i", 0.1712, 0.313, 0.3571], ["I", "2i", 0.4918, 0.2415, 0.6597], ["Cl", "2i", 0.2776, 0.7852, 0.9848]], "relaxed_in": "r²SCAN+rVV10", "starting_structure": "a measured one from the Crystallography Open Database"}, "values": {"r²SCAN_gap_without_the_coupling_eV": 2.2, "r²SCAN_gap_with_the_coupling_eV": 1.98, "valence_top_at": "zone-boundary point k = (0, 0.5, 0)", "conduction_bottom_at": "zone-boundary point k = (0, 0.5, 0.5)", "valence_spin_splitting_meV": 0, "valence_spin_splitting_coefficient_α_eV_Å": 0, "conduction_spin_splitting_meV": 0, "conduction_spin_splitting_coefficient_α_eV_Å": 0}, "ground_state": {"method": "r²SCAN+rVV10", "program": "dft", "energy_above_hull_meV_per_atom": 245, "magnetic_order": "none"}, "notes_on_the_results": {"notes": ["Without the coupling, neither edge is a threefold level that lies clear of the other bands, so no split-off energy is given.", "The remaining notes are on the crystal's structure and ground state.", "Its volume ends 7% smaller than in the measured structure from which it began. The calculation leaves out thermal and zero-point expansion."]}, "run_times": {"this_property": ["r²SCAN single point, 2 runs (26 atoms): 9 s (128 k-points) and 12 s (36 k-points) on 16 vCPUs.", "r²SCAN single point with band energies, 2 runs (26 atoms, 36 k-points): 10 s (bands at 131 k-points) and 12 s (bands at 60 k-points) on 16 vCPUs.", "r²SCAN+SOC single point with band energies (26 atoms, 36 k-points, with a search for the band edges over many further k-points): 17 s on 16 vCPUs (Intel Xeon).", "Together these used 16 vCPU-minutes."]}}